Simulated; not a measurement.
{"formula": "MnP4", "space_group": "Cc", "property": "pair of antisites", "of": {"defect": "Mn and P on each other's sites", "charge": 0}, "method": {"name": "r²SCAN supercell, relaxed in a fixed cell", "program": "dft", "known_error": "It wasn't checked against measurement; in our tests larger cells changed it by up to 0.52 eV, and may change it by more where the two atoms aren't neighbours or leave their sites."}, "notes": ["Two nearby atoms of unlike elements, from among Mn and P, were exchanged in a supercell of 80 atoms that repeats every 10.2 Å, and all atoms were relaxed in the fixed cell.", "Only the neutral defect was calculated, though in a crystal with a gap a charged one may cost less.", "An element's sites are numbered in the order in which the structure lists them."], "caution": "Some of these results are doubtful; see the notes after them.", "values": {"energy_to_exchange_two_nearby_atoms_eV": 3.75}, "structure": {"cell": {"a": 5.096, "b": 10.503, "c": 10.859, "beta": 93.82}, "sites": [["Mn", "4a", 0, 0.1, 0], ["Mn", "4a", 0.2184, 0.2278, 0.2217], ["P", "4a", 0.0186, 0.1156, 0.7875], ["P", "4a", 0.0303, 0.4183, 0.7624], ["P", "4a", 0.1873, 0.4498, 0.9573], ["P", "4a", 0.1951, 0.2467, 0.4405], ["P", "4a", 0.2885, 0.0555, 0.5215], ["P", "4a", 0.3033, 0.2533, 0.021], ["P", "4a", 0.4135, 0.1199, 0.7113], ["P", "4a", 0.425, 0.4276, 0.6966]], "relaxed_in": "r²SCAN", "starting_structure": "a calculated one from the Materials Project"}, "ground_state": {"method": "r²SCAN", "program": "dft", "energy_above_hull_meV_per_atom": 0, "magnetic_order": "none"}, "notes_on_the_results": {"notes": ["Those differ slightly, which adds to the error of any difference between the runs, and can by itself fail a check.", "The cheapest pair is Mn1–P3 (2.27 Å), whose exchange takes 3.75 eV.", "The mean distance to the atoms that were nearest to each site goes from 2.26 to 2.38 Å with P on Mn1's site (5 P and 1 Mn, which end at 2.13 to 2.80 Å) and from 2.24 to 2.31 Å with Mn on P3's site (4 P, which end at 2.20 to 2.43 Å). Those atoms are each site's nearest before the swap, and needn't be so afterwards. The distances that shorten by 0.4 Å or more, to under 3.6 Å, are 1 Mn–P from 3.08 to 2.48 Å, 1 Mn–P from 3.73 to 3.14 Å, 1 P–P from 3.83 to 3.42 Å and 1 P–P from 4.23 to 3.58 Å. One P atom moves by 0.8 Å.", "The exchanged atoms' moments: Mn +2.3 μB, against +0.0 on its own site. Each is counted in a sphere whose size follows the atom's shortest bond, so part of a change can come from that. It has a moment of 2.00 μB. The crystal's gap in r²SCAN is 0.76 eV, and the swap leaves 1.0 empty states in it, about 0.5 eV above the valence band. Further empty levels lie down to about 0.1 eV under the conduction band, and its filled levels lie up to about 0.1 eV above the valence band.", "A learned potential (PET-OMat) gave DFT its first guesses, and found no other low minimum by pushing the atoms around this pair, leaving aside any in which it goes back. Also relaxed: Mn1–P5 (2.20 Å), 0.14 eV higher; Mn2–P1 (2.33 Å), 0.31 eV higher; Mn1–P1 (2.32 Å), 0.72 eV higher; Mn2–P6 (2.27 Å), 0.75 eV higher; Mn2–P3 (3.69 Å), 0.84 eV higher; Mn2–P3 (3.86 Å), 1.01 eV higher; Mn2–P2 (2.23 Å), 1.09 eV higher; Mn2–P7 (2.23 Å), 1.17 eV higher; Mn2–P5 (3.75 Å), 1.65 eV higher. Further pairs were relaxed only with that potential, which puts Mn2–P8 (2.22 Å), Mn1–P4 (2.30 Å), Mn1–P2 (3.90 Å) and 12 more higher, though it can misrank them. The relaxation kept any symmetry that the pair has, which may be all that stops its atoms from going back.", "The remaining notes are on the crystal's structure and ground state.", "At its size, the gap in r²SCAN is typically 20 to 40% too narrow, by our tests, and can be under half the real one."]}, "run_times": {"this_property": ["The learned potential PET-OMat, relaxations of a supercell with an antisite pair (80 atoms, 25 defect positions): 49 s on 16 vCPUs (Intel Xeon).", "r²SCAN relaxation in a fixed cell, 19 runs (80 atoms, 12 k-points): from 42 s (9 steps) to 5.8 min (spin-polarised, 14 steps) on 16 vCPUs (AMD EPYC), summing to 40 min.", "r²SCAN single point, 10 runs: from 20 s (20 atoms, 144 k-points) to 3.9 min (80 atoms, 36 k-points, spin-polarised) on 16 vCPUs (AMD EPYC), summing to 19 min.", "r²SCAN single point (20 atoms, 48 k-points): 19 s on 4 vCPUs (AMD EPYC).", "r²SCAN single point, 2 runs (80 atoms, 12 k-points, spin-polarised): 12 to 13 min each on 16 vCPUs (AMD EPYC).", "r²SCAN single point (80 atoms, 12 k-points, spin-polarised): 13 min on 32 vCPUs (AMD EPYC).", "Together these used 30 vCPU-hours.", "Its runs, timed or not, include those on the perfect crystal."]}}